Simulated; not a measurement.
{"title": "NH₂N(CH₃)₂(g) → NH₂* + N(CH₃)₂*, at the two atoms of one dimer (bare As and bare As) on GaAs(001)-c(4×4)β", "sort": "dissociative adsorption", "process": "epitaxy on GaAs from the vapour, or its doping, pretreatment or contamination", "equation": "NH₂N(CH₃)₂(g) → NH₂* + N(CH₃)₂*", "surface": "GaAs(001)-c(4×4)β: blocks of three As dimers on a whole layer of As. It is clean. The site is the two atoms of one dimer (As and As), which are bare. That dimer is the middle one of its block. In the equation, * marks a group on the surface.", "molecules": ["1,1-dimethylhydrazine"], "series": [{"series": "dissociative adsorption, as the reaction changes (crystal: GaAs; face: (001)-c(4×4)β; cover of the other sites: none; at the two atoms of one dimer (bare As and bare As))", "what_changes": "the reaction", "here": "NH₂N(CH₃)₂(g) → NH₂* + N(CH₃)₂*"}, {"series": "dissociative adsorption, as the face changes (reaction: NH₂N(CH₃)₂(g) → NH₂* + N(CH₃)₂*; crystal: GaAs; cover of the other sites: none)", "what_changes": "the face", "here": "(001)-c(4×4)β, at the two atoms of one dimer (bare As and bare As)"}], "method": {"slab": "The slab has 8 atomic layers, and was built at the bulk's r²SCAN+rVV10 lattice constants. Its lowest two layers are held, as is the underside's ending of H on three dangling bonds in four. The top's reconstruction and cover were chosen, and weren't tested against others. For this record DFT relaxed all but the 28 held atoms of the slab's 74 (Ga₂₄As₃₈H₁₂), in a periodic cell of 11.30 by 11.30 Å at 90° (1.28 nm²) that is 27.5 Å high.", "dft": "Plane-wave PAW DFT in our DFT code, with a cutoff of 510 eV (around which the plane waves fade out), a 2×2 mesh of k-points shifted from Γ by 0.5 and 0.5 of a step, Gaussian smearing of 0.02 eV and a dipole correction. Each gas is one molecule in a box, at the same cutoff. Structures were converged on r²SCAN+rVV10's own forces, to 0.03 eV/Å unless a doubt says otherwise, by our optimiser, in which a learned potential only chooses the next point. Each energy is then a single point with a search for lower electronic states, magnetic ones included. The values in HSE06-D3(BJ), rev-vdW-DF2, RPBE and ωB97M-V are such single points on r²SCAN+rVV10's structures, and not those methods' own minima or saddles. RPBE has no dispersion term, so can put a state that dispersion binds, as it does a large adsorbed molecule, far too high.", "search": "Paths were searched with the potential PET-MAD (PET-MAD-S 1.6, learned from r²SCAN without spin), with D3(BJ) added. From 2 choices of reacting atoms it relaxed 332 poses with the bonds half made, tried to climb from 48 of them to saddles, and drove the bonds from 30 other starts, and found 45 paths, repeats included. 3 of the lowest paths were then tried in DFT. A path, or another reaction altogether, may exist.", "zero_point_terms": "They are harmonic, from the vibrations of 18 atoms at and around the reacting bonds, with all the others held. Each is for r²SCAN+rVV10's own states, and needn't suit a method whose value is between others.", "warnings": "The optimiser's points go through the program's interface for dynamics, which can warn of a trajectory's energy whenever the search jumps to an unrelated structure. A real change of electronic state at a given structure shows against its single point, and is then listed as a doubt."}, "known_errors": ["This sort of step missed our check against measurements. Against 3 measured activation energies of hydrides' and HCl's sticking on Si(001) and Ge(001), with zero-point terms added and the lowest of our mechanisms for each, r²SCAN+rVV10 was off by 0.33 eV on average (98% of their mean size), and too low in each. On the same structures the error was 0.26 eV (77%) in HSE06-D3(BJ), 0.21 eV (62%) in rev-vdW-DF2, 0.19 eV (57%) in RPBE. An apparent activation energy of sticking is only a rough measure of the saddle's energy from the gas.", "In 94 random steps of this kind, a second search with two to four times the tries found a path more than 0.1 eV lower, or one with no barrier, in 6, where barriers averaged 1.0 eV. Six slower ones hadn't ended, and neither search can find a mechanism that wasn't among its routes.", "On our structures, mostly of non-metals, VASP's single points repeated 133 of r²SCAN+rVV10's barriers to 0.008 eV on average (1% of their mean size), and 159 reaction energies to 0.012 eV (1%). A finer k-mesh moved such values by under 0.01 eV on average (under 1%), and by 0.17 eV at most.", "Energies are electronic ones, extrapolated to no smearing, with no zero-point, thermal or entropy terms and no spin–orbit coupling. They hold for this slab and coverage, and the slab's size wasn't varied for this case."], "doubts": ["Some of these results are doubtful; see the notes after them."], "reacting_bonds": {"where_the_product's_search_began": "NH₂ goes to a surface As atom and N(CH₃)₂ to the other", "bonds_to_form": ["N75–As6", "N76–As4"], "bonds_to_break": ["N75–N76"], "bonds_free_to_break_or_stay": ["As4–As6"]}, "outcome": "No path for this step was found, so the barrier is unknown. One search ended thus: “It reacted in another way first.” The surface after the step is the product that the potential put first, relaxed by DFT. The lowest product found is another.", "values": [{"quantity": "barrier", "definition": "No path was found.", "eV": null}, {"quantity": "adsorption energy", "definition": "The energy of the adsorbed complex less that of the reactants apart. It's negative where the gas binds, before it reacts. Only places near the reacting sites were searched.", "eV": {"r²SCAN+rVV10": -0.52, "HSE06-D3(BJ)": -0.6, "rev-vdW-DF2": -0.45, "RPBE": 0.23}, "agreement": "The slab's 3 methods with dispersion agree on the sign, and span 0.15 eV, or 29% of r²SCAN+rVV10's value. RPBE, without dispersion, has the opposite sign to r²SCAN+rVV10.", "zero_point_term_to_add_eV": {"r²SCAN+rVV10": 0.04}}, {"quantity": "reaction energy", "definition": "The energy of the surface after the step less that of the reactants apart. It's negative where the step releases energy.", "eV": {"r²SCAN+rVV10": -0.13, "HSE06-D3(BJ)": -0.1, "rev-vdW-DF2": -0.03, "RPBE": 0.84}, "agreement": "The slab's 3 methods with dispersion agree on the sign, and span 0.10 eV, or 77% of r²SCAN+rVV10's value. RPBE, without dispersion, has the opposite sign to r²SCAN+rVV10.", "zero_point_term_to_add_eV": {"r²SCAN+rVV10": -0.04}}, {"quantity": "reaction energy to the lowest product found", "definition": "The same equation's energy, to the lowest product of a separate search over sites and conformers, which was built by rule and relaxed by DFT. No path to that product was calculated. This case's series take this value. Its route or site, before it relaxed: NH₂ goes to a surface As atom and N(CH₃)₂ to the other. In it As4 is bonded to N75, As10 and As11; As6 is bonded to N76, As14 and As12; N75 is bonded to H86, H85 and As4; N76 is bonded to C81, C77 and As6.", "eV": {"r²SCAN+rVV10": -0.85, "HSE06-D3(BJ)": -0.87, "rev-vdW-DF2": -0.64, "RPBE": 0.23}, "agreement": "The slab's 3 methods with dispersion agree on the sign, and span 0.23 eV, or 27% of r²SCAN+rVV10's value. RPBE, without dispersion, has the opposite sign to r²SCAN+rVV10."}], "states": {"about": "All of these are r²SCAN+rVV10's, unless a key names another method. An atom's number is its place in the cell, and a bonded neighbour is any atom within about 1.3 times the sum of the covalent radii, which at a saddle can be a mere contact. Energies count from the surface before the step, with any arriving gas far away. Bader's charges are left out where their basins were doubtful, and on a slab with covalent bonds between like atoms, where their signs can mislead. Löwdin's are on another scale, and are too positive by the electrons that their orbitals miss, as their mean shows. A slab's gap and edges are those of the whole thin slab at its k-points, surface states and underside included, so they aren't the material's own. Those points omit Γ, so they can overstate even the slab's gap, and serve only to compare states. Where a molecule has no bound empty level, its LUMO is a state of its box. The dipole is the whole cell's, and is positive where its positive end is on top.", "in_order": [{"state": "the surface before the step", "is": "a minimum", "lengths_Å": {"As4–As6": 2.57}, "bonded_neighbours_Å": {"As4": "As10 2.50, As11 2.50, As6 2.57", "As6": "As12 2.50, As14 2.50, As4 2.57"}, "loewdin_charges_e": {"As4": 0.08, "As6": 0.08, "mean of all atoms": 0.03}, "gap_eV": {"r²SCAN+rVV10": 1.23, "HSE06-D3(BJ)": 1.66}, "band_edges_from_the_vacuum_eV": {"r²SCAN+rVV10": {"highest_filled": -5.29, "lowest_empty": -4.06}, "HSE06-D3(BJ)": {"highest_filled": -5.51, "lowest_empty": -3.84}}, "dipole_e_Å": -0.42}, {"state": "the arriving gas", "is": "a molecule of C₂H₈N₂", "lengths_Å": {"N75–N76": 1.43}, "bonded_neighbours_Å": {"N75": "H85 1.01, H86 1.03, N76 1.43", "N76": "N75 1.43, C77 1.45, C81 1.45"}, "loewdin_charges_e": {"N75": -0.5, "N76": -0.1, "mean of all atoms": 0.04}, "homo_lumo_gap_eV": {"r²SCAN+rVV10": 5.11, "HSE06-D3(BJ)": 5.56}}, {"state": "the adsorbed complex", "is": "a minimum off the path, the lowest that was found with the gas whole, which may lie at another site", "energy_eV": -0.52, "lengths_Å": {"N75–N76": 1.43, "N75–As6": 2.86, "H85–As8": 2.76}, "bonded_neighbours_Å": {"As6": "As12 2.50, As14 2.51, As4 2.60", "As8": "Ga17 2.45, Ga16 2.46, As2 2.47", "N75": "H86 1.02, H85 1.03, N76 1.43", "N76": "N75 1.43, C81 1.45, C77 1.46", "H85": "N75 1.03"}, "loewdin_charges_e": {"As6": 0.16, "As8": -0.12, "N75": -0.45, "N76": -0.11, "H85": 0.26, "mean of all atoms": 0.03}, "gap_eV": {"r²SCAN+rVV10": 1.24, "HSE06-D3(BJ)": 1.68}, "dipole_e_Å": -0.23}, {"state": "the surface after the step", "is": "a minimum", "energy_eV": -0.13, "lengths_Å": {"N75–As6": 1.85, "N76–As4": 1.85, "N75–N76": 3.05, "As4–As6": 2.59}, "bonded_neighbours_Å": {"As4": "N76 1.85, As10 2.47, As11 2.55, As6 2.59", "As6": "N75 1.85, As4 2.59, As12 2.59", "N75": "H86 1.02, H85 1.02, As6 1.85", "N76": "C81 1.46, C77 1.46, As4 1.85"}, "loewdin_charges_e": {"As4": 0.54, "As6": 0.48, "N75": -0.76, "N76": -0.36, "mean of all atoms": 0.03}, "gap_eV": {"r²SCAN+rVV10": 0.83, "HSE06-D3(BJ)": 1.26}, "band_edges_from_the_vacuum_eV": {"r²SCAN+rVV10": {"highest_filled": -4.64, "lowest_empty": -3.81}, "HSE06-D3(BJ)": {"highest_filled": -4.89, "lowest_empty": -3.63}}, "dipole_e_Å": 0.03, "other_bonds_since_the_reactants": "As6–As14 parted"}]}, "structures": {"about": "Positions in Å of the reacting groups and the atoms that hold them, with the vacuum along +z. The slab is periodic in its plane, so two bonded atoms may be printed a cell apart. The minima and saddles are r²SCAN+rVV10's.", "the surface before the step": "As4 6.20 6.20 16.72; As6 8.02 8.02 16.73; As10 7.18 4.41 15.28; As11 4.41 7.18 15.28; As12 9.81 7.06 15.28; As14 7.06 9.81 15.28", "the surface after the step": "As4 6.26 6.10 16.49; As6 8.20 7.55 17.40; As10 7.26 4.21 15.24; As11 4.35 7.25 15.26; As12 9.87 6.96 15.50; As14 7.16 9.83 15.46; N75 8.60 6.31 18.72; N76 5.75 5.39 18.12; C77 5.09 6.36 19.00; H78 5.10 5.96 20.01; H79 5.62 7.31 18.99; H80 4.05 6.54 18.70; C81 5.03 4.12 18.08; H82 5.60 3.38 17.49; H83 4.95 3.74 19.10; H84 4.03 4.20 17.65; H85 7.89 5.59 18.83; H86 9.53 5.91 18.71"}, "notes_on_the_results": {"doubts": ["By the surface after the step, As6–As14 parted too. The equation doesn't show that, and the energies include it."]}, "run_times": ["relaxations with the learned potential PET-MAD and D3(BJ) (74 atoms): 26 s on 8 vCPUs (AMD EPYC).", "search for the step's paths with the learned potential PET-MAD and D3(BJ), 2 runs (86 atoms): 1,562 to 6,649 s each on 16 vCPUs (AMD EPYC, Intel Xeon).", "r²SCAN+rVV10 relaxation in our DFT code, with the learned potential PET-MAD choosing the steps, 14 runs (74 to 86 atoms): 61 to 398 s each on 16 vCPUs (AMD EPYC, Intel Xeon).", "r²SCAN+rVV10 single point in our DFT code, with a search for lower electronic states, 14 runs (74 to 86 atoms): 113 to 506 s each on 16 vCPUs (AMD EPYC, Intel Xeon, Intel Xeon 6975P-C).", "r²SCAN+rVV10 relaxation of a molecule in our DFT code, with the learned potential PET-MAD choosing the steps (12 atoms): 45 s on 8 vCPUs (AMD EPYC).", "r²SCAN+rVV10 single point of a molecule in our DFT code, with a search for lower electronic states (12 atoms): 26 s on 8 vCPUs (AMD EPYC).", "r²SCAN+rVV10 search for saddles and their ends in our DFT code, with the learned potential PET-MAD choosing the steps, 2 runs (86 atoms): 11,242 to 16,449 s each on 16 vCPUs (Intel Xeon).", "search for the lowest product with the learned potential PET-MAD and D3(BJ) (86 atoms): 534 s on 16 vCPUs (AMD EPYC).", "rev-vdW-DF2 single point in our DFT code, with a search for lower electronic states, 5 runs (74 to 86 atoms): 106 to 500 s each on 16 vCPUs (AMD EPYC, AMD EPYC 9755, Intel Xeon, Intel Xeon 6975P-C).", "RPBE single point in our DFT code, with a search for lower electronic states, 5 runs (74 to 86 atoms): 81 to 302 s each on 16 vCPUs (AMD EPYC, Intel Xeon, Intel Xeon Platinum 8259CL).", "HSE06-D3(BJ) single point in our DFT code, with a search for lower electronic states, 3 runs (86 atoms): 26 to 29 s each on one H100.", "ωB97M-V single point in our DFT code, with a search for lower electronic states, 2 runs (86 atoms): 63 to 69 s each on one H100.", "rev-vdW-DF2 single point of a molecule in our DFT code, with a search for lower electronic states (12 atoms): 26 s on 8 vCPUs (Intel Xeon).", "RPBE single point of a molecule in our DFT code, with a search for lower electronic states (12 atoms): 37 s on 8 vCPUs (Intel Xeon).", "HSE06-D3(BJ) single point of a molecule in our DFT code, with a search for lower electronic states (12 atoms): 33 s on 8 vCPUs (Intel Xeon).", "HSE06-D3(BJ) single point in our DFT code, with a search for lower electronic states, 2 runs (74 to 86 atoms): 681 to 2,265 s each on 16 vCPUs (AMD EPYC, Intel Xeon).", "r²SCAN+rVV10 force constants by finite differences in our DFT code, 4 runs (74 to 86 atoms): 542 to 3,486 s each on 16 vCPUs (AMD EPYC, AMD EPYC 9755, Intel Xeon).", "r²SCAN+rVV10 force constants by finite differences in our DFT code (12 atoms): 268 s on 8 vCPUs (Intel Xeon).", "ωB97M-V single point in our DFT code, with a search for lower electronic states (86 atoms): 3,856 s on 16 vCPUs (Intel Xeon 6975P-C)."]}